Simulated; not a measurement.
{"formula": "NiCoP2O7", "space_group": "C2", "property": "piezoelectric response", "method": {"name": "r²SCAN+U (U = 2.4 eV on Ni and 2.3 eV on Co), from the Berry phases and stresses of strained cells, the Born charges and the vibrations at Γ, at 0 K, with those charges from Berry phases, and with the electronic permittivity in HSE06, in its magnetic order", "program": "dft", "known_error": "In our tests of r²SCAN on three crystals like wurtzite, d₃₃ was 2 to 20% from the measured one, and a soft crystal's coefficients, or those whose electrons' and atoms' parts largely cancel, can be much further off; none of those tests was on a magnet."}, "notes": ["Perturbation theory here doesn't take r²SCAN with spin, so the electronic permittivity, on which k² and g rest in part, is HSE06's. In our tests HSE06's electronic permittivity was 5% below the measured one in MnO, and 7 to 25% below PBEsol+U's in four oxides.", "The coefficients are the independent ones of one domain, in Voigt's notation, with x along a and y in the plane of a and b. e is for a held strain, and d for a free crystal. Both change sign in the inverted crystal.", "The remaining notes are on the crystal's structure and ground state.", "In our tests on oxides, the gap in r²SCAN with a U missed measured ones by 0.5 eV on average, and was about as often too wide as too narrow.", "r²SCAN+U can choose the wrong magnetic order, or give one to a crystal that really has none."], "structure": {"cell": {"a": 6.482, "b": 8.319, "c": 4.476, "beta": 103.02}, "sites": [["Ni", "2a", 0, 0, 0], ["Co", "2a", 0, 0.3722, 0], ["P", "4c", 0.2176, 0.6813, 0.4059], ["O", "2b", 0, 0.6611, 0.5], ["O", "4c", 0.1223, 0.1854, 0.2865], ["O", "4c", 0.2175, 0.8362, 0.2264], ["O", "4c", 0.2354, 0.5313, 0.2165]], "relaxed_in": "r²SCAN+U (U = 2.4 eV on Ni and 2.3 eV on Co)", "starting_structure": "a calculated one from the Open Quantum Materials Database"}, "values": {"largest_longitudinal_e_C_per_m2": 0.37, "largest_longitudinal_d_pC_per_N": 7.7, "largest_shear_d_pC_per_N": 23.0, "size_of_hydrostatic_d_pC_per_N": 0.3, "largest_longitudinal_g_mV_m_per_N": 79.0, "largest_thickness_coupling_k2_percent": 0.7, "largest_shear_thickness_coupling_k2_percent": 7.4, "largest_clamped_film_e31f_C_per_m2": 1.03, "largest_harvesting_figure_GPa": 9.7, "e_C_per_m2": {"e14": 0.05, "e16": 0.44, "e21": -0.09, "e22": 0.01, "e23": -0.09, "e25": -0.05, "e34": -0.24, "e36": -0.5}, "d_pC_per_N": {"d14": 1.0, "d16": 16.3, "d21": -0.3, "d22": 0.5, "d23": -0.5, "d25": -0.6, "d34": -3.1, "d36": -18.7}, "elastic_constants_GPa": {"C11": 249, "C12": 77.2, "C13": 106, "C22": 234, "C23": 133, "C33": 230, "C44": 98.9, "C55": 72.3, "C66": 27.2, "C15": 14.5, "C25": 22.7, "C35": 15.7, "C46": -3.1}}, "ground_state": {"method": "r²SCAN+U", "program": "dft", "energy_above_hull_meV_per_atom": 10, "magnetic_order": "antiferromagnetic"}, "notes_on_the_results": {"notes": ["The longitudinal e is largest in size along (x, y, z) = (−0.77, 0.58, 0.25), at +0.37 C/m². Of that, +0.08 comes from the electrons with the atoms held, and +0.29 from the atoms' shifts, to which the vibration at 103 cm⁻¹ (76% Co and 12% Ni, by kinetic energy) gives +0.33.", "A plate's most nearly longitudinal thickness vibration has a coupling k² of up to 0.7%, with the plate's normal along (x, y, z) = (−0.73, 0.66, 0.17). Along it, the static permittivity with the cell held is 9.6, and the stiffness against stretching is 186 GPa. A shear thickness vibration's k² is up to 7.4%, with the normal along (x, y, z) = (−0.99, 0.00, 0.11). Its motion is along (x, y, z) = (0.00, 1.00, 0.00), with an e of 0.48 C/m² in size and a stiffness at zero field of 28.7 GPa. The static permittivity along that normal is 11.3.", "In a film that its substrate holds in the plane, the transverse coefficient e₃₁,f, which is the charge on its faces for a stretch in the plane, is up to 1.03 C/m² in size, with the film's normal along (x, y, z) = (−0.85, 0.31, 0.42). With that normal, e₃₁,f is −1.03 C/m² for a stretch along (x, y, z) = (0.50, 0.73, 0.47), against +0.12 for one across that. Of the −1.03, −0.11 comes from the electrons with the atoms held, and −0.92 from the atoms' shifts, to which the vibration at 103 cm⁻¹ (76% Co and 12% Ni, by kinetic energy) gives −1.00. The harvesting figure e₃₁,f²/ε is up to 9.7 GPa, with the normal along (x, y, z) = (−0.84, 0.36, 0.41), where the film's relative permittivity is 12.3.", "In size, the largest longitudinal d is 7.7 pC/N, along (x, y, z) = (−0.75, 0.58, 0.30). The largest voltage coefficient g of a plate with electrodes on its faces, which is d over the free crystal's permittivity, both along its normal, is 79.0 mV m/N, along (x, y, z) = (−0.72, 0.67, 0.19). The largest shear coefficient of any cut is 23.0 pC/N in size, with the field along (x, y, z) = (−0.40, 0.00, 0.92), and the shear in the plane normal to the field. The hydrostatic coefficient, which is the polarisation that an equal pressure on all sides gives, is 0.3 pC/N in size. For a field along the polar axis, in whichever sense gives the larger result, the least of the three principal strain coefficients is −0.5 pC/N. That is no further from zero than its error of 0.8 pC/N, so its sign isn't settled.", "A comparison in PBEsol, with a U of 3.32 eV on Co and 6.2 eV on Ni, on the crystal relaxed again, gave no result. A vibration at Γ is imaginary, at 244i cm⁻¹, so in PBEsol+U the crystal would distort, unless zero-point motion or heat holds it. The response to a strain is given only at a minimum. That vibration's kinetic energy is 53% Co, 30% O and 16% P. Moving the atoms along the vibration at 244i cm⁻¹ would lower the space group to P1. That relaxation, and any run in PBEsol with phonons or Berry phases, count in this record's times, but not in its values."]}, "run_times": {"this_property": ["r²SCAN+U finite-difference Γ-point phonons with their ground state (22 atoms, 40 k-points, spin-polarised): 26 min on 16 vCPUs (Intel Xeon).", "r²SCAN+U single point with Berry-phase polarisation, 43 runs (22 atoms, spin-polarised): from 11 s to 70 s (both of those: 60 k-points) on 16 vCPUs, summing to 19 min.", "HSE06 single point (22 atoms, 12 k-points, spin-polarised): 4.5 min on 16 vCPUs (AMD EPYC).", "HSE06 DFPT permittivity and Born charges with their ground state (22 atoms, 12 k-points, further k-points of its own for the field's response, spin-polarised): 4.2 min on 16 vCPUs (AMD EPYC).", "PBEsol+U single point, 4 runs (22 atoms, spin-polarised): from 11 s (24 k-points, light settings) to 42 s (40 k-points) on 4 vCPUs (AMD EPYC), summing to 83 s.", "PBEsol+U single point (22 atoms, 180 k-points, spin-polarised): 17 s on 16 vCPUs (AMD EPYC).", "PBEsol+U search for the lowest filling of the orbitals, 2 runs (22 atoms, 12 k-points, spin-polarised, light settings): 23 to 50 s each on 4 vCPUs (AMD EPYC).", "PBEsol+U relaxation (22 atoms, 40 k-points, spin-polarised, 7 steps): 16 s on 16 vCPUs (AMD EPYC).", "PBEsol+U single point with band energies, 3 runs (22 atoms, 180 k-points, spin-polarised): from 18 s (bands at 10 k-points) to 41 s (bands at 110 k-points) on 16 vCPUs (AMD EPYC), summing to 86 s.", "PBEsol+U DFPT Γ-point phonons, permittivity and Born charges with their ground state (22 atoms, 40 k-points, spin-polarised): 56 min on 16 vCPUs (Intel Xeon).", "Together these used 30 vCPU-hours."]}}